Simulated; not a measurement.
{"series": "Ions by the loss of X from NCl2X, in the gas", "what_changes": "the ligand X", "about": "These values are gathered from the members' own records, and the series may have further members that aren't given here. A pair of members is compared in the methods that have both. The methods disagree on it if two put it in opposite orders, each by more than any stated margin, and it's otherwise too close to tell if one is within that margin. Signs are counted likewise. A percentage is null where the mean size is within the margin. Agreement between methods doesn't show that they're right.", "quantities": [{"quantity": "the threshold at 0 K of dissociative attachment, with the electron on what is lost, in eV", "methods_and_checks": ["A threshold is the least energy that an electron has to bring for the parts at rest, with no barrier or resonance calculated, and a negative one means that the step gives out energy. Single points in PySCF, in a triple-zeta basis with diffuse functions (quadruple zeta for CCSD(T)), on ωB97X-D3(BJ) structures, with a shared spin–orbit shift and, unless the value is vertical, zero-point energy. A member may never have been made. Each ion has the lowest form that any start reached. Other isomers weren't searched for, and may lie lower. Thresholds of attachment aren't checked against measurements."], "members": [{"member": "e⁻ + NHCl2 → NCl2 + H⁻ (X = H)", "ωB97M-V": 2.62, "PBE0-D3(BJ)": 2.59, "r²SCAN-D4": 2.39, "B2GP-PLYP-D3(BJ)": 2.78, "CCSD(T)": 2.65}, {"member": "e⁻ + NCl3 → NCl2 + Cl⁻ (X = Cl)", "ωB97M-V": -2.11, "PBE0-D3(BJ)": -2.16, "r²SCAN-D4": -2.28, "B2GP-PLYP-D3(BJ)": -2.13, "CCSD(T)": -2.07}, {"member": "e⁻ + NCl2Br → NCl2 + Br⁻ (X = Br)", "ωB97M-V": -2.27, "PBE0-D3(BJ)": -2.33, "r²SCAN-D4": -2.43, "B2GP-PLYP-D3(BJ)": -2.24, "CCSD(T)": -2.22}], "agreement": {"margin": 0.05, "all methods": {"on_each_member's_sign": {"agree": 3, "disagree": 0}, "on_each_pair's_order": {"agree": 3, "disagree": 0}}, "PBE0-D3(BJ) against ωB97M-V": {"on_each_member's_sign": {"agree": 3, "disagree": 0}, "on_each_pair's_order": {"agree": 3, "disagree": 0}, "mean_difference": -0.0467, "mean_absolute_difference_as_percent_of_the_mean_size": 2.0, "mean_absolute_difference_in_changes_between_members_as_percent_of_their_mean_size": 0.6}, "r²SCAN-D4 against ωB97M-V": {"on_each_member's_sign": {"agree": 3, "disagree": 0}, "on_each_pair's_order": {"agree": 3, "disagree": 0}, "mean_difference": -0.187, "mean_absolute_difference_as_percent_of_the_mean_size": 8.0, "mean_absolute_difference_in_changes_between_members_as_percent_of_their_mean_size": 1.4}, "B2GP-PLYP-D3(BJ) against ωB97M-V": {"on_each_member's_sign": {"agree": 3, "disagree": 0}, "on_each_pair's_order": {"agree": 3, "disagree": 0}, "mean_difference": 0.0567, "mean_absolute_difference_as_percent_of_the_mean_size": 3.0, "mean_absolute_difference_in_changes_between_members_as_percent_of_their_mean_size": 3.7}, "CCSD(T) against ωB97M-V": {"on_each_member's_sign": {"agree": 3, "disagree": 0}, "on_each_pair's_order": {"agree": 3, "disagree": 0}, "mean_difference": 0.04, "mean_absolute_difference_as_percent_of_the_mean_size": 1.7, "mean_absolute_difference_in_changes_between_members_as_percent_of_their_mean_size": 0.4}}}, {"quantity": "the threshold at 0 K of dissociative ionisation, in eV", "methods_and_checks": ["A threshold is the least energy that an electron has to bring for the parts at rest, with no barrier or resonance calculated, and a negative one means that the step gives out energy. Single points in PySCF, in a triple-zeta basis with diffuse functions (quadruple zeta for CCSD(T)), on ωB97X-D3(BJ) structures, with a shared spin–orbit shift and, unless the value is vertical, zero-point energy. A member may never have been made. Each ion has the lowest form that any start reached. Other isomers weren't searched for, and may lie lower. The check that follows covers only the members that are marked as within it. On 16 measured thresholds of dissociative ionisation (of halomethanes, three hydrides and three carbonyls), ωB97M-V is off by a mean of 0.25 eV (2.1%), which passes the limit of 3% that was set beforehand, as do its trends."], "members": [{"member": "e⁻ + NHCl2 → NCl2⁺ + H + 2 e⁻ (X = H)", "ωB97M-V": 13.38, "PBE0-D3(BJ)": 13.28, "r²SCAN-D4": 13.13, "B2GP-PLYP-D3(BJ)": 13.29, "CCSD(T)": 13.37}, {"member": "e⁻ + NCl3 → NCl2⁺ + Cl + 2 e⁻ (X = Cl)", "ωB97M-V": 11.47, "PBE0-D3(BJ)": 11.46, "r²SCAN-D4": 11.35, "B2GP-PLYP-D3(BJ)": 11.38, "CCSD(T)": 11.45}, {"member": "e⁻ + NCl2Br → NCl2⁺ + Br + 2 e⁻ (X = Br)", "ωB97M-V": 10.96, "PBE0-D3(BJ)": 11.03, "r²SCAN-D4": 10.96, "B2GP-PLYP-D3(BJ)": 11.0, "CCSD(T)": 11.04}], "agreement": {"margin": 0.05, "all methods": {"on_each_member's_sign": {"agree": 3, "disagree": 0}, "on_each_pair's_order": {"agree": 3, "disagree": 0}}, "PBE0-D3(BJ) against ωB97M-V": {"on_each_member's_sign": {"agree": 3, "disagree": 0}, "on_each_pair's_order": {"agree": 3, "disagree": 0}, "mean_difference": -0.0133, "mean_absolute_difference_as_percent_of_the_mean_size": 0.5, "mean_absolute_difference_in_changes_between_members_as_percent_of_their_mean_size": 7.0}, "r²SCAN-D4 against ωB97M-V": {"on_each_member's_sign": {"agree": 3, "disagree": 0}, "on_each_pair's_order": {"agree": 3, "disagree": 0}, "mean_difference": -0.123, "mean_absolute_difference_as_percent_of_the_mean_size": 1.0, "mean_absolute_difference_in_changes_between_members_as_percent_of_their_mean_size": 10.3}, "B2GP-PLYP-D3(BJ) against ωB97M-V": {"on_each_member's_sign": {"agree": 3, "disagree": 0}, "on_each_pair's_order": {"agree": 3, "disagree": 0}, "mean_difference": -0.0467, "mean_absolute_difference_as_percent_of_the_mean_size": 0.6, "mean_absolute_difference_in_changes_between_members_as_percent_of_their_mean_size": 5.4}, "CCSD(T) against ωB97M-V": {"on_each_member's_sign": {"agree": 3, "disagree": 0}, "on_each_pair's_order": {"agree": 3, "disagree": 0}, "mean_difference": 0.0167, "mean_absolute_difference_as_percent_of_the_mean_size": 0.3, "mean_absolute_difference_in_changes_between_members_as_percent_of_their_mean_size": 4.1}}}, {"quantity": "the threshold at 0 K of dissociative attachment, with the electron on what remains, in eV", "methods_and_checks": ["A threshold is the least energy that an electron has to bring for the parts at rest, with no barrier or resonance calculated, and a negative one means that the step gives out energy. Single points in PySCF, in a triple-zeta basis with diffuse functions (quadruple zeta for CCSD(T)), on ωB97X-D3(BJ) structures, with a shared spin–orbit shift and, unless the value is vertical, zero-point energy. A member may never have been made. Each ion has the lowest form that any start reached. Other isomers weren't searched for, and may lie lower. Thresholds of attachment aren't checked against measurements."], "members": [{"member": "e⁻ + NHCl2 → NCl2⁻ (as loosely held pieces) + H (X = H)", "note": "NCl2⁻ has 1 stretched or broken N–Cl bond (4.59 Å). Without the long bond, its pieces are NCl (Hirshfeld charge -0.13) and Cl (Hirshfeld charge -0.87). So this value isn't comparable with an intact ion's.", "ωB97M-V": 1.28, "PBE0-D3(BJ)": 1.15, "r²SCAN-D4": 0.95, "B2GP-PLYP-D3(BJ)": 1.14, "CCSD(T)": 1.26}, {"member": "e⁻ + NCl3 → NCl2⁻ (as loosely held pieces) + Cl (X = Cl)", "note": "NCl2⁻ has 1 stretched or broken N–Cl bond (4.59 Å). Without the long bond, its pieces are NCl (Hirshfeld charge -0.13) and Cl (Hirshfeld charge -0.87). So this value isn't comparable with an intact ion's.", "ωB97M-V": -0.62, "PBE0-D3(BJ)": -0.67, "r²SCAN-D4": -0.83, "B2GP-PLYP-D3(BJ)": -0.77, "CCSD(T)": -0.66}, {"member": "e⁻ + NCl2Br → NCl2⁻ (as loosely held pieces) + Br (X = Br)", "note": "NCl2⁻ has 1 stretched or broken N–Cl bond (4.59 Å). Without the long bond, its pieces are NCl (Hirshfeld charge -0.13) and Cl (Hirshfeld charge -0.87). So this value isn't comparable with an intact ion's.", "ωB97M-V": -1.14, "PBE0-D3(BJ)": -1.1, "r²SCAN-D4": -1.22, "B2GP-PLYP-D3(BJ)": -1.15, "CCSD(T)": -1.07}], "agreement": {"margin": 0.05, "all methods": {"on_each_member's_sign": {"agree": 3, "disagree": 0}, "on_each_pair's_order": {"agree": 3, "disagree": 0}}, "PBE0-D3(BJ) against ωB97M-V": {"on_each_member's_sign": {"agree": 3, "disagree": 0}, "on_each_pair's_order": {"agree": 3, "disagree": 0}, "mean_difference": -0.0467, "mean_absolute_difference_as_percent_of_the_mean_size": 7.2, "mean_absolute_difference_in_changes_between_members_as_percent_of_their_mean_size": 7.0}, "r²SCAN-D4 against ωB97M-V": {"on_each_member's_sign": {"agree": 3, "disagree": 0}, "on_each_pair's_order": {"agree": 3, "disagree": 0}, "mean_difference": -0.207, "mean_absolute_difference_as_percent_of_the_mean_size": 20.4, "mean_absolute_difference_in_changes_between_members_as_percent_of_their_mean_size": 10.3}, "B2GP-PLYP-D3(BJ) against ωB97M-V": {"on_each_member's_sign": {"agree": 3, "disagree": 0}, "on_each_pair's_order": {"agree": 3, "disagree": 0}, "mean_difference": -0.1, "mean_absolute_difference_as_percent_of_the_mean_size": 9.9, "mean_absolute_difference_in_changes_between_members_as_percent_of_their_mean_size": 5.8}, "CCSD(T) against ωB97M-V": {"on_each_member's_sign": {"agree": 3, "disagree": 0}, "on_each_pair's_order": {"agree": 3, "disagree": 0}, "mean_difference": 0.00333, "mean_absolute_difference_as_percent_of_the_mean_size": 4.3, "mean_absolute_difference_in_changes_between_members_as_percent_of_their_mean_size": 4.5}}}]}